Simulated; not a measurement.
{"formula": "La2Ni4Sb3As", "space_group": "P-4m2", "property": "plasma frequency and Fermi velocity", "method": {"name": "r²SCAN", "program": "The DFT code and BoltzTraP2 26.3.1", "known_error": "In our tests on 28 metals, its plasma frequencies missed the measured ones by 13% in the median and were mostly too high, most of all in the magnets Fe and FeSn, at 1.7 and 2.6 times the measured."}, "notes": ["BoltzTraP2 interpolated the bands from 660 irreducible k-points. The sums over the Fermi surface are at 300 K, without spin–orbit coupling. The plasma frequency is Drude's, unscreened. All electrons are taken to have one mean free path λ, which isn't calculated. Correlations that make electrons heavier are left out."], "structure": {"cell": {"a": 4.451, "c": 9.843}, "sites": [["La", "2g", 0, 0.5, 0.249], ["Ni", "1a", 0, 0, 0], ["Ni", "1b", 0.5, 0.5, 0], ["Ni", "2g", 0, 0.5, 0.6119], ["Sb", "1c", 0.5, 0.5, 0.5], ["Sb", "2g", 0, 0.5, 0.8713], ["As", "1d", 0, 0, 0.5]], "relaxed_in": "r²SCAN", "starting_structure": "a calculated one from the Alexandria database"}, "values": {"plasma_frequency_eV": 3.56, "rms_fermi_velocity_1e5_m_per_s": 5.14, "resistivity_times_mean_free_path_1e-16_ohm_m2": 21.0, "lowest_plasma_frequency_eV": 2.5, "highest_plasma_frequency_eV": 3.98, "resistivity_times_mean_free_path_along_best_axis_1e-16_ohm_m2": 16.6, "resistivity_times_mean_free_path_along_worst_axis_1e-16_ohm_m2": 43.7}, "ground_state": {"method": "r²SCAN", "program": "dft", "energy_above_hull_meV_per_atom": 18, "magnetic_order": "none"}, "notes_on_the_results": {"notes": ["The plasma frequency is 3.98 eV in the ab plane and 2.50 along c, with a root mean square of 3.56. On their own k-mesh, these sums have 0.36 states per eV and atom at the Fermi level.", "The resistivity times λ is 16.6 × 10⁻¹⁶ Ω m² in the ab plane and 43.7 along c, with a harmonic mean of 21.0."]}, "run_times": {"this_property": ["r²SCAN single point with band energies (10 atoms, 256 k-points, bands at 50 k-points): 28 s on 4 vCPUs (AMD EPYC).", "r²SCAN single point with band energies, 6 runs (10 atoms, 256 k-points): from 15 s (bands at 126 k-points) to 39 s (bands at 660 k-points) on 16 vCPUs (AMD EPYC), summing to 3.1 min.", "BoltzTraP2, band interpolation and Boltzmann transport, 4 runs (10 atoms, 7 bands): from 4 s (50 irreducible k-points) to 6 s (660 irreducible k-points) on 4 vCPUs (AMD EPYC), summing to 19 s.", "Together these used 52 vCPU-minutes."]}}